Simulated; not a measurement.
{"material": "amorphous Sn₅₁Zn₄₉ oxide", "family": "amorphous oxide semiconductors", "design": {"base": "Sn", "second": "Zn", "second_percent": 49, "third": null, "third_percent": 0, "fourth": null, "fourth_percent": 0}, "nominal_atomic_percent": {"O": 60.16, "Sn": 20.32, "Zn": 19.52}, "method": "One cell of this glass, which learned potentials quenched from the melt and DFT then relaxed. One cell's values scatter about the glass's. Springs kept the hot anions from pairing. So fast a quench leaves more disorder than a real glass has, and the composition may really crystallise or unmix. VASP then calculated the cells in r²SCAN+rVV10 at one k-point, without spin. A cell counts as relaxed if no force is over 0.15 eV/Å. A learned potential proposes how the ions follow a strain or a field, and directions in which it slides are pinned. That can leave one cell's modulus a fifth too high. The moduli are Voigt's averages, an upper bound. Neighbours are counted within 1.32 times the cation's usual distance to its three nearest anions, and their means are over the cations. The mean bond length averages each kind of bond's median. The formation energy is from the elements' crystals and molecules, whose runs had their own cutoff and k-meshes, with no correction. The electrons' responses are plain r²SCAN's. ε∞ is from our DFT code, by perturbation theory on a 3×3×3 mesh, with the cells as VASP had relaxed them. The ions' part of κ is VASP's, with Born charges from a finite field at one k-point. The spectrum is VASP's, of independent electrons on a 3×3×3 mesh, with the empty bands raised by HSE06's shift. Tauc's line is fitted where α is 30,000 to 200,000 per cm, and no gap is given where it ends well below the cells' lowest transitions. The index is at 633 nm, from our DFT code's ε∞, with that spectrum's dispersion.", "check_against_measurements": {"summary": "Against measurements on dense films and bulk glasses of oxides and oxynitrides, this method's mean error, and its root-mean-square error in a change, were: density 1% low and 5% (45 cases); Young's modulus 18% low and 21% (29 cases); index 1% high and 3% (34 cases); dielectric constant κ 3% low and 37% (76 cases); Tauc gap 13% low and 23% (31 cases, and 1 with no value). Over amorphous materials of all sorts, they were 1% high and 2% for 50 bond lengths, and 1% high and 13% for 53 coordination numbers. No formation energy or thermal conductivity was compared. Those cases had ε∞ from VASP's finite field at one k-point, so the index and κ with our DFT code's ε∞ haven't been compared with measurements.", "properties": {"density": {"bar": "met", "least_change_taken_as_resolved": "12%"}, "Young's modulus": {"bar": "missed, with an error in a change of 21% (23% among films), against a bar of 11% and 64% for predicting no change", "least_change_taken_as_resolved": "26%"}, "refractive index": {"bar": "missed, with an error in a change of 4.1% among films, against a bar of 3.5% and 19% for predicting no change", "least_change_taken_as_resolved": "7%"}, "dielectric constant κ": {"bar": "missed, with an error in a change of 37% (45% among films), against a bar of 15% and 90% for predicting no change", "least_change_taken_as_resolved": "57%"}, "mean bond length": {"bar": "missed, with an error in a change of 2.7% among films, against a bar of 2% and 22% for predicting no change", "least_change_taken_as_resolved": "4%"}, "mean coordination number": {"bar": "missed, with an error in a change of 13% (15% among films), against a bar of 10% and 69% for predicting no change", "least_change_taken_as_resolved": "17%"}}}, "atoms_in_the_cell": {"O": 59, "Sn": 20, "Zn": 19}, "density_g_per_cm3": 6.235, "youngs_modulus_gpa": 118.713, "mean_coordination": 5.103, "mean_bond_length_angstrom": 2.037, "formation_energy_ev_per_atom": -1.698, "static_dielectric_constant": 13.804, "refractive_index": 2.136, "bulk_modulus_gpa": 117.873, "shear_modulus_gpa": 44.557, "electronic_dielectric_constant": 4.302, "hse06_gap_between_levels_at_gamma_ev": 2.279, "failures": [], "structure_from_the_learned_potential": {"cubic_cell_side_angstrom": 10.684, "positions_angstrom": {"O": [[2.934, 1.183, 1.527], [2.985, 9.06, 1.14], [4.009, 9.443, 8.882], [4.289, 7.42, 3.276], [4.234, 3.613, 1.777], [9.619, 8.329, 10.633], [1.541, 3.536, 0.712], [5.551, 8.82, 0.498], [0.767, 3.881, 7.186], [7.071, 8.681, 4.574], [6.265, 5.605, 1.837], [4.146, 0.13, 6.201], [2.761, 6.041, 6.798], [10.405, 7.004, 7.996], [6.171, 3.635, 10.089], [2.051, 7.291, 9.538], [0.852, 2.052, 9.071], [0.667, 6.379, 1.174], [3.652, 2.951, 6.323], [7.206, 10.294, 6.54], [1.475, 9.395, 7.552], [7.114, 8.879, 8.657], [9.418, 10.42, 2.588], [0.172, 1.506, 1.574], [4.875, 7.804, 6.481], [6.692, 2.259, 6.338], [8.135, 10.669, 10.478], [7.481, 4.236, 4.664], [7.903, 6.452, 10.15], [5.625, 4.695, 7.223], [9.343, 1.519, 7.444], [7.318, 2.557, 2.056], [7.626, 8.52, 1.993], [4.528, 10.026, 3.3], [4.966, 2.009, 4.278], [2.377, 5.655, 3.546], [9.221, 6.965, 3.702], [8.498, 4.193, 7.699], [4.774, 5.133, 4.409], [3.442, 6.109, 0.732], [9.519, 4.819, 2.153], [10.559, 4.899, 9.746], [1.817, 2.651, 4.024], [1.607, 1.343, 6.517], [5.089, 6.668, 9.4], [3.033, 4.349, 9.161], [3.378, 1.706, 9.385], [0.806, 10.195, 10.305], [1.907, 0.076, 3.962], [5.436, 1.181, 0.586], [0.02, 5.451, 5.077], [10.027, 10.223, 5.047], [9.705, 9.695, 8.097], [2.655, 8.4, 5.219], [6.579, 1.369, 8.87], [0.848, 8.262, 3.188], [7.908, 6.742, 6.627], [9.911, 2.362, 4.571], [9.041, 2.693, 10.322]], "Sn": [[6.814, 8.323, 6.602], [9.987, 3.277, 8.62], [8.009, 0.056, 8.346], [5.584, 3.713, 5.515], [3.384, 9.147, 6.984], [3.875, 7.934, 10.38], [2.399, 2.809, 7.896], [4.351, 5.538, 2.404], [7.267, 1.94, 0.155], [0.397, 8.493, 9.161], [0.101, 0.074, 6.811], [3.08, 1.412, 5.021], [7.503, 8.469, 10.656], [0.415, 6.288, 3.171], [0.077, 0.891, 3.54], [2.704, 9.002, 3.179], [8.852, 8.869, 3.645], [1.659, 1.269, 0.061], [3.525, 6.586, 5.076], [1.74, 5.38, 10.477]], "Zn": [[6.708, 3.404, 8.181], [4.381, 10.472, 1.403], [5.456, 2.188, 2.421], [8.448, 2.682, 5.714], [10.207, 3.337, 1.165], [8.665, 6.155, 8.312], [5.932, 0.618, 5.543], [0.828, 5.937, 6.915], [0.602, 3.621, 5.173], [7.657, 4.432, 2.669], [4.891, 0.42, 9.359], [4.284, 3.173, 10.484], [6.218, 5.54, 10.553], [2.47, 2.977, 2.302], [9.88, 10.219, 0.729], [5.889, 8.592, 2.914], [9.526, 6.103, 0.509], [8.648, 5.758, 5.158], [4.204, 5.652, 8.066]]}}, "structure_relaxed_by_dft": {"cubic_cell_side_angstrom": 10.669, "positions_angstrom": {"O": [[2.939, 1.186, 1.521], [2.963, 9.048, 1.141], [4.001, 9.418, 8.868], [4.274, 7.409, 3.271], [4.236, 3.614, 1.773], [9.602, 8.322, 10.623], [1.544, 3.531, 0.708], [5.535, 8.805, 0.51], [0.773, 3.879, 7.178], [7.07, 8.646, 4.573], [6.262, 5.609, 1.839], [4.14, 0.112, 6.189], [2.75, 6.033, 6.791], [10.39, 7.005, 7.983], [6.164, 3.63, 10.076], [2.048, 7.28, 9.516], [0.853, 2.044, 9.056], [0.671, 6.382, 1.165], [3.652, 2.943, 6.308], [7.209, 10.277, 6.524], [1.469, 9.387, 7.547], [7.095, 8.872, 8.647], [9.381, 10.424, 2.594], [0.176, 1.492, 1.566], [4.864, 7.783, 6.462], [6.686, 2.257, 6.336], [8.124, 10.656, 10.466], [7.463, 4.237, 4.653], [7.887, 6.447, 10.136], [5.616, 4.696, 7.208], [9.334, 1.522, 7.43], [7.321, 2.557, 2.053], [7.618, 8.512, 1.994], [4.513, 10.015, 3.303], [4.962, 2.0, 4.267], [2.36, 5.643, 3.543], [9.198, 6.945, 3.688], [8.495, 4.186, 7.668], [4.758, 5.117, 4.403], [3.438, 6.103, 0.733], [9.518, 4.809, 2.15], [10.54, 4.894, 9.728], [1.815, 2.648, 4.024], [1.616, 1.332, 6.509], [5.089, 6.668, 9.388], [3.032, 4.342, 9.148], [3.384, 1.698, 9.355], [0.81, 10.18, 10.289], [1.901, 0.075, 3.946], [5.432, 1.177, 0.587], [0.016, 5.448, 5.074], [10.023, 10.193, 5.042], [9.686, 9.678, 8.083], [2.631, 8.378, 5.208], [6.571, 1.369, 8.853], [0.822, 8.25, 3.182], [7.898, 6.732, 6.633], [9.897, 2.358, 4.572], [9.028, 2.692, 10.302]], "Sn": [[6.8, 8.308, 6.599], [9.978, 3.271, 8.604], [8.001, 0.06, 8.332], [5.574, 3.702, 5.507], [3.369, 9.12, 6.972], [3.864, 7.922, 10.372], [2.403, 2.806, 7.881], [4.349, 5.532, 2.404], [7.257, 1.937, 0.153], [0.394, 8.486, 9.155], [0.099, 0.074, 6.801], [3.083, 1.401, 5.007], [7.488, 8.464, 10.644], [0.4, 6.268, 3.159], [0.076, 0.895, 3.538], [2.689, 8.986, 3.175], [8.847, 8.852, 3.638], [1.664, 1.266, 0.057], [3.512, 6.569, 5.067], [1.739, 5.375, 10.457]], "Zn": [[6.702, 3.41, 8.169], [4.385, 10.449, 1.396], [5.452, 2.173, 2.413], [8.444, 2.701, 5.725], [10.195, 3.324, 1.161], [8.661, 6.144, 8.312], [5.93, 0.617, 5.537], [0.819, 5.94, 6.898], [0.608, 3.621, 5.173], [7.649, 4.436, 2.664], [4.889, 0.413, 9.323], [4.274, 3.176, 10.465], [6.205, 5.531, 10.54], [2.475, 2.978, 2.306], [9.869, 10.214, 0.737], [5.881, 8.577, 2.926], [9.511, 6.098, 0.503], [8.627, 5.755, 5.16], [4.202, 5.651, 8.056]]}}, "run_times": ["r²SCAN response to a field in our DFT code, 4 runs (98 to 100 atoms): 26 to 33 s each on one H100."]}